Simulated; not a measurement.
{"formula": "FeNi3", "space_group": "Pm-3m", "property": "the elastic constants, and the bulk, shear and Young's moduli", "method": {"name": "small strains, starting from the crystal as relaxed in LDA", "program": "our DFT code", "run_in": "LDA", "as_run": ["Our DFT code strained the relaxed crystal, in LDA."], "in_general": "The cell is strained slightly along each independent direction, its atoms are relaxed, and the elastic constants are read from the stresses, in the ground state's own method and magnetic order. The moduli are Hill's means for a dense polycrystal at 0 K. They say how a perfect crystal gives at first, and nothing of when it yields or breaks. Our DFT code, VASP or ABINIT gives the forces and stresses, and our own scripts fit the constants to them. Outside our DFT code they also relax the atoms, and they correct VASP's stress for its cutoff."}, "notes": ["Our DFT code strained the relaxed crystal, in LDA."], "structure": {"cell": {"a": 3.447}, "sites": [["Fe", "1a", 0, 0, 0], ["Ni", "3c", 0, 0.5, 0.5]], "relaxed_in": "LDA", "starting_structure": "a measured one from the Crystallography Open Database"}, "values": {"bulk_modulus_in_GPa": 251, "shear_modulus_in_GPa": 117, "Young's_modulus_in_GPa": 303}, "notes_on_the_results": {"notes": ["Elastic constants in GPa (atoms relaxed under strains of about 2%): C₁₁ = 349, C₁₂ = 202, C₄₄ = 159.", "A polycrystal, by Hill's mean: bulk modulus 251 GPa, shear modulus 117 GPa, Young's modulus 303 GPa, Poisson's ratio 0.30."]}, "run_times": {"this_calculation": ["Our DFT code, LDA relaxation in a fixed cell for the elastic constants, 3 runs (4 atoms, 21×21×21 k-mesh, spin-polarised, 1 step): 12 to 72 s each on 16 vCPUs, summing to 2.1 min."]}}